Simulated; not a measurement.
{"formula": "Li2SrSiS4", "space_group": "I-42m", "property": "refractive index and optical absorption", "method": {"name": "r²SCAN by independent particles, moved to HSE06's gap, without excitons, local fields, phonons or spin–orbit coupling", "program": "dft", "known_error": "In our tests on 54 crystals with direct gaps over 1.2 eV, it missed the refractive index measured below the gap by 3% on average, while Abbe numbers were about a quarter too high, and absorption near the edge was often only half the measured."}, "notes": ["The onsets share the error of HSE06's gap. In our tests on 150 semiconductors to which it gave 1 to 4 eV, HSE06 missed the measured gap by 0.3 eV on average, and was up to about 1 eV too narrow in ionic ones.", "Coordinates of k are in the reciprocal axes of the conventional cell.", "The remaining notes are on the crystal's structure and ground state.", "The gap in r²SCAN is typically 20 to 30% too narrow, by our tests."], "values": {"refractive_index_at_long_wavelengths": 2.1, "electronic_permittivity": 4.41, "refractive_index_at_589_nm": 2.16, "refractive_index_at_589_nm_by_polarisation": {"across c": 2.17, "along c": 2.16}, "birefringence_at_long_wavelengths": 0.01, "birefringence_at_589_nm": 0.012, "abbe_number": 25, "onset_of_direct_absorption_at_1_per_μm_eV": 4.86, "onset_above_band_gap_eV": 1.08, "onset_of_direct_absorption_at_10_per_μm_eV": 5.11, "direct_absorption_at_589_nm_per_μm": 0, "efficiency_of_an_ideal_solar_cell_0.5_μm_thick_by_direct_absorption_percent": 0.0}, "structure": {"cell": {"a": 6.495, "c": 7.767}, "sites": [["Li", "4d", 0, 0.5, 0.25], ["Sr", "2a", 0, 0, 0], ["Si", "2b", 0, 0, 0.5], ["S", "8i", 0.1903, 0.1903, 0.3434]], "relaxed_in": "r²SCAN", "starting_structure": "a calculated one, made by putting other elements into a structure from the Materials Project or the Crystallography Open Database and relaxing it with the learned potential PET-OMat"}, "ground_state": {"method": "r²SCAN", "program": "dft", "energy_above_hull_meV_per_atom": 0, "magnetic_order": "none"}, "notes_on_the_results": {"notes": ["Every transition is moved up by 0.59 eV, which makes the least direct gap 3.78 eV, as in HSE06. That is also its band gap.", "The transition across r²SCAN's least direct gap, at the zone-boundary point k = (0, 0, 1), is forbidden or nearly so: its Kane energy 2|p|²/m is under 0.01 eV. The first transition at that point whose mean Kane energy is 1 eV or more lies 1.55 eV higher.", "Direct absorption that is under 1 per μm, but can still matter in a thick piece, begins at the least direct gap of 3.78 eV.", "Some polarisation reaches 1 per μm at 4.78 eV, and at 5.00 eV all of them do, a spread of 0.22 eV. By axis, it is first reached at 4.78 eV across c and 5.00 eV along c.", "Up to 11 eV, the mean ε₂, smoothed by 0.1 eV, has peaks of 8.9 at 6.9 eV and 8.7 at 8.1 eV."]}, "run_times": {"this_property": ["HSE06 single point with band energies (8 atoms, 3×3×3 k-mesh, bands at 4 k-points): 5 s on 16 vCPUs (AMD EPYC).", "r²SCAN single point with independent-particle optics (8 atoms, 5×5×5 k-mesh, 59 bands, k·p interpolation between the k-points): 26 s on 4 vCPUs (AMD EPYC).", "r²SCAN single point with independent-particle optics (8 atoms, 5×5×5 k-mesh, 1 k-point for the optics, 21 empty bands): 6 s on 4 vCPUs (AMD EPYC).", "Together these used 3.5 vCPU-minutes."]}}